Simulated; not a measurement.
{"series": "on β-Si₃N₄(0001) with 6.0 NH₂ and 6.0 NH per nm²: first AlL₃ binds at N–H and loses L as HL; and in this step N₂H₄ replaces the grafted group's L with NHNH₂, releasing HL", "what_changes": "the ligand L", "about": "These values are gathered from the members' own records, and the series may have further members that aren't given here. A pair of members is compared in the methods that have both. The methods disagree on it if two put it in opposite orders, each by more than any stated margin, and it's otherwise too close to tell if one is within that margin. Signs are counted likewise. A percentage is null where the mean size is within the margin. Agreement between methods doesn't show that they're right.", "quantities": [{"quantity": "the barrier from the lowest earlier minimum on the surface to the saddle, in eV", "methods_and_checks": [{"for": ["Cl", "Et"], "about": "Plane-wave PAW DFT on slabs in VASP 6.6.1, with no zero-point terms. A learned potential proposed the structures, r²SCAN+rVV10 converged them, and any other method is a single point on those. This sort of step missed our check against measurements. Against 4 measured apparent activation energies, of silanes with silica's OH and of water with Al–CH₃, with zero-point terms added, r²SCAN+rVV10 was off by 0.27 eV on average (31% of their mean size), and too low in 2. On the same structures the error was 0.26 eV (30%) in HSE06-D3(BJ), 0.28 eV (33%) in rev-vdW-DF2, 0.48 eV (56%) in RPBE. Of 5 differences over 0.3 eV between those cases, r²SCAN+rVV10 had the right sign in 3, and was off by 0.45 eV (55%) on average. One reference was measured in supercritical CO₂, and one is our slope through two measured rates. No barrier of a metal precursor, or on a nitride, was checked. As a rough test of energies, one molecule's ligand exchanges in r²SCAN+rVV10 released this share of a whole cycle's measured heat, which includes the film's condensation: 72% for Al₂O₃. These checks, and any counts of repeated searches, are from calculations in our DFT code, another code. On our DFT code's structures for 81 cases, VASP's barriers and energies differed from that code's by a mean 0.016 eV in r²SCAN+rVV10 (1.4% of their mean size), by 0.009 eV or less in HSE06-D3(BJ) and RPBE (under 1%), and by 0.031 eV in rev-vdW-DF2 (3%). In the 38 quickest of 64 cases that were repeated whole, r²SCAN+rVV10's values differed by a median 0.013 eV (1%). But three of those searches ended with another path or site, and had values up to fourfold, or 1.5 eV, apart. RPBE has no dispersion term, so can put a state that dispersion binds, as it does a large adsorbed molecule, far too high. The methods' agreement is therefore also counted without it."}, {"for": ["Me"], "about": "Plane-wave PAW DFT on slabs in VASP 6.6.1, with no zero-point terms. A learned potential proposed the structures, r²SCAN+rVV10 converged them, and any other method is a single point on those. This sort of step missed our check against measurements. Against 4 measured apparent activation energies, of silanes with silica's OH and of water with Al–CH₃, with zero-point terms added, r²SCAN+rVV10 was off by 0.27 eV on average (31% of their mean size), and too low in 2. On the same structures the error was 0.26 eV (30%) in HSE06-D3(BJ), 0.28 eV (33%) in rev-vdW-DF2, 0.48 eV (56%) in RPBE. Of 5 differences over 0.3 eV between those cases, r²SCAN+rVV10 had the right sign in 3, and was off by 0.45 eV (55%) on average. One reference was measured in supercritical CO₂, and one is our slope through two measured rates. No barrier of a metal precursor, or on a nitride, was checked. As a rough test of energies, one molecule's ligand exchanges in r²SCAN+rVV10 released this share of a whole cycle's measured heat, which includes the film's condensation: 72% for Al₂O₃. These checks, and any counts of repeated searches, are from calculations in our DFT code, another code. On our DFT code's structures for 81 cases, VASP's barriers and energies differed from that code's by a mean 0.016 eV in r²SCAN+rVV10 (1.4% of their mean size), by 0.009 eV or less in HSE06-D3(BJ) and RPBE (under 1%), and by 0.031 eV in rev-vdW-DF2 (3%). In the 38 quickest of 64 cases that were repeated whole, r²SCAN+rVV10's values differed by a median 0.013 eV (1%). But three of those searches ended with another path or site, and had values up to fourfold, or 1.5 eV, apart. RPBE has no dispersion term, so can put a state that dispersion binds, as it does a large adsorbed molecule, far too high. The methods' agreement is therefore also counted without it. A value “on a cluster” is a hybrid's on the slab, corrected to the named method on a cluster that is cut from it, and so isn't independent of that hybrid's."}], "members": [{"member": "Cl", "note": "Its own record lists a doubt. Its largest rise ends at a product far above its lowest.", "r²SCAN+rVV10": 0.64, "HSE06-D3(BJ)": 0.68, "rev-vdW-DF2": 0.69, "RPBE": 0.88}, {"member": "Et", "note": "Its own record lists a doubt.", "r²SCAN+rVV10": 1.49, "HSE06-D3(BJ)": 1.5, "rev-vdW-DF2": 1.45, "RPBE": 1.45}, {"member": "Me", "note": "Its own record lists a doubt.", "r²SCAN+rVV10": 1.51, "CCSD(T) on a cluster": 1.57, "HSE06-D3(BJ)": 1.5, "rev-vdW-DF2": 1.4, "RPBE": 1.6, "ωB97M-V on a cluster": 1.54}], "agreement": {"margin": 0.03, "all methods but RPBE and CCSD(T) on a cluster and ωB97M-V on a cluster": {"on_each_member's_sign": {"agree": 3, "disagree": 0}, "on_each_pair's_order": {"agree": 2, "disagree": 0, "too_close_to_tell": 1}}, "all methods": {"on_each_member's_sign": {"agree": 3, "disagree": 0}, "on_each_pair's_order": {"agree": 2, "disagree": 1}}, "HSE06-D3(BJ) against r²SCAN+rVV10": {"on_each_member's_sign": {"agree": 3, "disagree": 0}, "on_each_pair's_order": {"agree": 2, "disagree": 0, "too_close_to_tell": 1}, "mean_difference": 0.0133, "mean_absolute_difference_as_percent_of_the_mean_size": 1.6, "mean_absolute_difference_in_changes_between_members_as_percent_of_their_mean_size": 5.7}, "rev-vdW-DF2 against r²SCAN+rVV10": {"on_each_member's_sign": {"agree": 3, "disagree": 0}, "on_each_pair's_order": {"agree": 2, "disagree": 0, "too_close_to_tell": 1}, "mean_difference": -0.0333, "mean_absolute_difference_as_percent_of_the_mean_size": 5.5, "mean_absolute_difference_in_changes_between_members_as_percent_of_their_mean_size": 18.4}, "RPBE against r²SCAN+rVV10": {"on_each_member's_sign": {"agree": 3, "disagree": 0}, "on_each_pair's_order": {"agree": 2, "disagree": 0, "too_close_to_tell": 1}, "mean_difference": 0.0967, "mean_absolute_difference_as_percent_of_the_mean_size": 10.2, "mean_absolute_difference_in_changes_between_members_as_percent_of_their_mean_size": 32.2}}}, {"quantity": "the largest rise on the whole way from the reactants to the products, any desorption included, in eV", "methods_and_checks": [{"for": ["Cl", "Et"], "about": "Plane-wave PAW DFT on slabs in VASP 6.6.1, with no zero-point terms. A learned potential proposed the structures, r²SCAN+rVV10 converged them, and any other method is a single point on those. This sort of step missed our check against measurements. Against 4 measured apparent activation energies, of silanes with silica's OH and of water with Al–CH₃, with zero-point terms added, r²SCAN+rVV10 was off by 0.27 eV on average (31% of their mean size), and too low in 2. On the same structures the error was 0.26 eV (30%) in HSE06-D3(BJ), 0.28 eV (33%) in rev-vdW-DF2, 0.48 eV (56%) in RPBE. Of 5 differences over 0.3 eV between those cases, r²SCAN+rVV10 had the right sign in 3, and was off by 0.45 eV (55%) on average. One reference was measured in supercritical CO₂, and one is our slope through two measured rates. No barrier of a metal precursor, or on a nitride, was checked. As a rough test of energies, one molecule's ligand exchanges in r²SCAN+rVV10 released this share of a whole cycle's measured heat, which includes the film's condensation: 72% for Al₂O₃. These checks, and any counts of repeated searches, are from calculations in our DFT code, another code. On our DFT code's structures for 81 cases, VASP's barriers and energies differed from that code's by a mean 0.016 eV in r²SCAN+rVV10 (1.4% of their mean size), by 0.009 eV or less in HSE06-D3(BJ) and RPBE (under 1%), and by 0.031 eV in rev-vdW-DF2 (3%). In the 38 quickest of 64 cases that were repeated whole, r²SCAN+rVV10's values differed by a median 0.013 eV (1%). But three of those searches ended with another path or site, and had values up to fourfold, or 1.5 eV, apart. RPBE has no dispersion term, so can put a state that dispersion binds, as it does a large adsorbed molecule, far too high. The methods' agreement is therefore also counted without it."}, {"for": ["Me"], "about": "Plane-wave PAW DFT on slabs in VASP 6.6.1, with no zero-point terms. A learned potential proposed the structures, r²SCAN+rVV10 converged them, and any other method is a single point on those. This sort of step missed our check against measurements. Against 4 measured apparent activation energies, of silanes with silica's OH and of water with Al–CH₃, with zero-point terms added, r²SCAN+rVV10 was off by 0.27 eV on average (31% of their mean size), and too low in 2. On the same structures the error was 0.26 eV (30%) in HSE06-D3(BJ), 0.28 eV (33%) in rev-vdW-DF2, 0.48 eV (56%) in RPBE. Of 5 differences over 0.3 eV between those cases, r²SCAN+rVV10 had the right sign in 3, and was off by 0.45 eV (55%) on average. One reference was measured in supercritical CO₂, and one is our slope through two measured rates. No barrier of a metal precursor, or on a nitride, was checked. As a rough test of energies, one molecule's ligand exchanges in r²SCAN+rVV10 released this share of a whole cycle's measured heat, which includes the film's condensation: 72% for Al₂O₃. These checks, and any counts of repeated searches, are from calculations in our DFT code, another code. On our DFT code's structures for 81 cases, VASP's barriers and energies differed from that code's by a mean 0.016 eV in r²SCAN+rVV10 (1.4% of their mean size), by 0.009 eV or less in HSE06-D3(BJ) and RPBE (under 1%), and by 0.031 eV in rev-vdW-DF2 (3%). In the 38 quickest of 64 cases that were repeated whole, r²SCAN+rVV10's values differed by a median 0.013 eV (1%). But three of those searches ended with another path or site, and had values up to fourfold, or 1.5 eV, apart. RPBE has no dispersion term, so can put a state that dispersion binds, as it does a large adsorbed molecule, far too high. The methods' agreement is therefore also counted without it. A value “on a cluster” is a hybrid's on the slab, corrected to the named method on a cluster that is cut from it, and so isn't independent of that hybrid's."}], "members": [{"member": "Cl", "note": "Its own record lists a doubt. Its largest rise ends at a product far above its lowest.", "r²SCAN+rVV10": 1.9, "HSE06-D3(BJ)": 1.9, "rev-vdW-DF2": 1.79, "RPBE": 1.35}, {"member": "Et", "note": "Its own record lists a doubt.", "r²SCAN+rVV10": 1.49, "HSE06-D3(BJ)": 1.5, "rev-vdW-DF2": 1.45, "RPBE": 1.45}, {"member": "Me", "note": "Its own record lists a doubt.", "r²SCAN+rVV10": 1.51, "CCSD(T) on a cluster": 1.57, "HSE06-D3(BJ)": 1.5, "rev-vdW-DF2": 1.4, "RPBE": 1.6, "ωB97M-V on a cluster": 1.54}], "agreement": {"margin": 0.03, "all methods but RPBE and CCSD(T) on a cluster and ωB97M-V on a cluster": {"on_each_member's_sign": {"agree": 3, "disagree": 0}, "on_each_pair's_order": {"agree": 2, "disagree": 0, "too_close_to_tell": 1}}, "all methods": {"on_each_member's_sign": {"agree": 3, "disagree": 0}, "on_each_pair's_order": {"agree": 0, "disagree": 3}}, "HSE06-D3(BJ) against r²SCAN+rVV10": {"on_each_member's_sign": {"agree": 3, "disagree": 0}, "on_each_pair's_order": {"agree": 2, "disagree": 0, "too_close_to_tell": 1}, "mean_difference": 0.0, "mean_absolute_difference_as_percent_of_the_mean_size": 0.4, "mean_absolute_difference_in_changes_between_members_as_percent_of_their_mean_size": 4.9}, "rev-vdW-DF2 against r²SCAN+rVV10": {"on_each_member's_sign": {"agree": 3, "disagree": 0}, "on_each_pair's_order": {"agree": 2, "disagree": 0, "too_close_to_tell": 1}, "mean_difference": -0.0867, "mean_absolute_difference_as_percent_of_the_mean_size": 5.3, "mean_absolute_difference_in_changes_between_members_as_percent_of_their_mean_size": 17.1}, "RPBE against r²SCAN+rVV10": {"on_each_member's_sign": {"agree": 3, "disagree": 0}, "on_each_pair's_order": {"agree": 0, "disagree": 2, "too_close_to_tell": 1}, "mean_difference": -0.167, "mean_absolute_difference_as_percent_of_the_mean_size": 13.9, "mean_absolute_difference_in_changes_between_members_as_percent_of_their_mean_size": 156.1}}}, {"quantity": "the saddle's energy from the gas, in eV", "methods_and_checks": [{"for": ["Cl", "Et"], "about": "Plane-wave PAW DFT on slabs in VASP 6.6.1, with no zero-point terms. A learned potential proposed the structures, r²SCAN+rVV10 converged them, and any other method is a single point on those. This sort of step missed our check against measurements. Against 4 measured apparent activation energies, of silanes with silica's OH and of water with Al–CH₃, with zero-point terms added, r²SCAN+rVV10 was off by 0.27 eV on average (31% of their mean size), and too low in 2. On the same structures the error was 0.26 eV (30%) in HSE06-D3(BJ), 0.28 eV (33%) in rev-vdW-DF2, 0.48 eV (56%) in RPBE. Of 5 differences over 0.3 eV between those cases, r²SCAN+rVV10 had the right sign in 3, and was off by 0.45 eV (55%) on average. One reference was measured in supercritical CO₂, and one is our slope through two measured rates. No barrier of a metal precursor, or on a nitride, was checked. As a rough test of energies, one molecule's ligand exchanges in r²SCAN+rVV10 released this share of a whole cycle's measured heat, which includes the film's condensation: 72% for Al₂O₃. These checks, and any counts of repeated searches, are from calculations in our DFT code, another code. On our DFT code's structures for 81 cases, VASP's barriers and energies differed from that code's by a mean 0.016 eV in r²SCAN+rVV10 (1.4% of their mean size), by 0.009 eV or less in HSE06-D3(BJ) and RPBE (under 1%), and by 0.031 eV in rev-vdW-DF2 (3%). In the 38 quickest of 64 cases that were repeated whole, r²SCAN+rVV10's values differed by a median 0.013 eV (1%). But three of those searches ended with another path or site, and had values up to fourfold, or 1.5 eV, apart. RPBE has no dispersion term, so can put a state that dispersion binds, as it does a large adsorbed molecule, far too high. The methods' agreement is therefore also counted without it."}, {"for": ["Me"], "about": "Plane-wave PAW DFT on slabs in VASP 6.6.1, with no zero-point terms. A learned potential proposed the structures, r²SCAN+rVV10 converged them, and any other method is a single point on those. This sort of step missed our check against measurements. Against 4 measured apparent activation energies, of silanes with silica's OH and of water with Al–CH₃, with zero-point terms added, r²SCAN+rVV10 was off by 0.27 eV on average (31% of their mean size), and too low in 2. On the same structures the error was 0.26 eV (30%) in HSE06-D3(BJ), 0.28 eV (33%) in rev-vdW-DF2, 0.48 eV (56%) in RPBE. Of 5 differences over 0.3 eV between those cases, r²SCAN+rVV10 had the right sign in 3, and was off by 0.45 eV (55%) on average. One reference was measured in supercritical CO₂, and one is our slope through two measured rates. No barrier of a metal precursor, or on a nitride, was checked. As a rough test of energies, one molecule's ligand exchanges in r²SCAN+rVV10 released this share of a whole cycle's measured heat, which includes the film's condensation: 72% for Al₂O₃. These checks, and any counts of repeated searches, are from calculations in our DFT code, another code. On our DFT code's structures for 81 cases, VASP's barriers and energies differed from that code's by a mean 0.016 eV in r²SCAN+rVV10 (1.4% of their mean size), by 0.009 eV or less in HSE06-D3(BJ) and RPBE (under 1%), and by 0.031 eV in rev-vdW-DF2 (3%). In the 38 quickest of 64 cases that were repeated whole, r²SCAN+rVV10's values differed by a median 0.013 eV (1%). But three of those searches ended with another path or site, and had values up to fourfold, or 1.5 eV, apart. RPBE has no dispersion term, so can put a state that dispersion binds, as it does a large adsorbed molecule, far too high. The methods' agreement is therefore also counted without it. A value “on a cluster” is a hybrid's on the slab, corrected to the named method on a cluster that is cut from it, and so isn't independent of that hybrid's."}], "members": [{"member": "Cl", "note": "Its own record lists a doubt. Its largest rise ends at a product far above its lowest.", "r²SCAN+rVV10": -0.02, "HSE06-D3(BJ)": 0.04, "rev-vdW-DF2": 0.06, "RPBE": 0.7}, {"member": "Et", "note": "Its own record lists a doubt.", "r²SCAN+rVV10": 0.93, "HSE06-D3(BJ)": 0.99, "rev-vdW-DF2": 0.95, "RPBE": 1.4}, {"member": "Me", "note": "Its own record lists a doubt.", "r²SCAN+rVV10": 0.93, "CCSD(T) on a cluster": 1.07, "HSE06-D3(BJ)": 0.98, "rev-vdW-DF2": 0.92, "RPBE": 1.55, "ωB97M-V on a cluster": 1.03}], "agreement": {"margin": 0.03, "all methods but RPBE and CCSD(T) on a cluster and ωB97M-V on a cluster": {"on_each_member's_sign": {"agree": 2, "disagree": 0, "too_close_to_tell": 1}, "on_each_pair's_order": {"agree": 2, "disagree": 0, "too_close_to_tell": 1}}, "all methods": {"on_each_member's_sign": {"agree": 2, "disagree": 0, "too_close_to_tell": 1}, "on_each_pair's_order": {"agree": 2, "disagree": 0, "too_close_to_tell": 1}}, "HSE06-D3(BJ) against r²SCAN+rVV10": {"on_each_member's_sign": {"agree": 2, "disagree": 0, "too_close_to_tell": 1}, "on_each_pair's_order": {"agree": 2, "disagree": 0, "too_close_to_tell": 1}, "mean_difference": 0.0567, "mean_absolute_difference_as_percent_of_the_mean_size": 9.0, "mean_absolute_difference_in_changes_between_members_as_percent_of_their_mean_size": 1.1}, "rev-vdW-DF2 against r²SCAN+rVV10": {"on_each_member's_sign": {"agree": 2, "disagree": 0, "too_close_to_tell": 1}, "on_each_pair's_order": {"agree": 2, "disagree": 0, "too_close_to_tell": 1}, "mean_difference": 0.03, "mean_absolute_difference_as_percent_of_the_mean_size": 5.9, "mean_absolute_difference_in_changes_between_members_as_percent_of_their_mean_size": 9.5}, "RPBE against r²SCAN+rVV10": {"on_each_member's_sign": {"agree": 2, "disagree": 0, "too_close_to_tell": 1}, "on_each_pair's_order": {"agree": 2, "disagree": 0, "too_close_to_tell": 1}, "mean_difference": 0.603, "mean_absolute_difference_as_percent_of_the_mean_size": 96.3, "mean_absolute_difference_in_changes_between_members_as_percent_of_their_mean_size": 26.3}}}, {"quantity": "the adsorption energy, in eV", "methods_and_checks": [{"for": ["Cl", "Et"], "about": "Plane-wave PAW DFT on slabs in VASP 6.6.1, with no zero-point terms. A learned potential proposed the structures, r²SCAN+rVV10 converged them, and any other method is a single point on those. This sort of step missed our check against measurements. Against 4 measured apparent activation energies, of silanes with silica's OH and of water with Al–CH₃, with zero-point terms added, r²SCAN+rVV10 was off by 0.27 eV on average (31% of their mean size), and too low in 2. On the same structures the error was 0.26 eV (30%) in HSE06-D3(BJ), 0.28 eV (33%) in rev-vdW-DF2, 0.48 eV (56%) in RPBE. Of 5 differences over 0.3 eV between those cases, r²SCAN+rVV10 had the right sign in 3, and was off by 0.45 eV (55%) on average. One reference was measured in supercritical CO₂, and one is our slope through two measured rates. No barrier of a metal precursor, or on a nitride, was checked. As a rough test of energies, one molecule's ligand exchanges in r²SCAN+rVV10 released this share of a whole cycle's measured heat, which includes the film's condensation: 72% for Al₂O₃. These checks, and any counts of repeated searches, are from calculations in our DFT code, another code. On our DFT code's structures for 81 cases, VASP's barriers and energies differed from that code's by a mean 0.016 eV in r²SCAN+rVV10 (1.4% of their mean size), by 0.009 eV or less in HSE06-D3(BJ) and RPBE (under 1%), and by 0.031 eV in rev-vdW-DF2 (3%). In the 38 quickest of 64 cases that were repeated whole, r²SCAN+rVV10's values differed by a median 0.013 eV (1%). But three of those searches ended with another path or site, and had values up to fourfold, or 1.5 eV, apart. RPBE has no dispersion term, so can put a state that dispersion binds, as it does a large adsorbed molecule, far too high. The methods' agreement is therefore also counted without it."}, {"for": ["Me"], "about": "Plane-wave PAW DFT on slabs in VASP 6.6.1, with no zero-point terms. A learned potential proposed the structures, r²SCAN+rVV10 converged them, and any other method is a single point on those. This sort of step missed our check against measurements. Against 4 measured apparent activation energies, of silanes with silica's OH and of water with Al–CH₃, with zero-point terms added, r²SCAN+rVV10 was off by 0.27 eV on average (31% of their mean size), and too low in 2. On the same structures the error was 0.26 eV (30%) in HSE06-D3(BJ), 0.28 eV (33%) in rev-vdW-DF2, 0.48 eV (56%) in RPBE. Of 5 differences over 0.3 eV between those cases, r²SCAN+rVV10 had the right sign in 3, and was off by 0.45 eV (55%) on average. One reference was measured in supercritical CO₂, and one is our slope through two measured rates. No barrier of a metal precursor, or on a nitride, was checked. As a rough test of energies, one molecule's ligand exchanges in r²SCAN+rVV10 released this share of a whole cycle's measured heat, which includes the film's condensation: 72% for Al₂O₃. These checks, and any counts of repeated searches, are from calculations in our DFT code, another code. On our DFT code's structures for 81 cases, VASP's barriers and energies differed from that code's by a mean 0.016 eV in r²SCAN+rVV10 (1.4% of their mean size), by 0.009 eV or less in HSE06-D3(BJ) and RPBE (under 1%), and by 0.031 eV in rev-vdW-DF2 (3%). In the 38 quickest of 64 cases that were repeated whole, r²SCAN+rVV10's values differed by a median 0.013 eV (1%). But three of those searches ended with another path or site, and had values up to fourfold, or 1.5 eV, apart. RPBE has no dispersion term, so can put a state that dispersion binds, as it does a large adsorbed molecule, far too high. The methods' agreement is therefore also counted without it. A value “on a cluster” is a hybrid's on the slab, corrected to the named method on a cluster that is cut from it, and so isn't independent of that hybrid's."}], "members": [{"member": "Cl", "note": "Its own record lists a doubt. Its largest rise ends at a product far above its lowest.", "r²SCAN+rVV10": -0.66, "HSE06-D3(BJ)": -0.64, "rev-vdW-DF2": -0.63, "RPBE": -0.18}, {"member": "Et", "note": "Its own record lists a doubt.", "r²SCAN+rVV10": -0.56, "HSE06-D3(BJ)": -0.51, "rev-vdW-DF2": -0.49, "RPBE": -0.05}, {"member": "Me", "note": "Its own record lists a doubt. In its adsorbed state a bond of the surface's own has already changed.", "r²SCAN+rVV10": -0.58, "CCSD(T) on a cluster": -0.5, "HSE06-D3(BJ)": -0.52, "rev-vdW-DF2": -0.48, "RPBE": -0.05, "ωB97M-V on a cluster": -0.51}], "agreement": {"margin": 0.03, "all methods but RPBE and CCSD(T) on a cluster and ωB97M-V on a cluster": {"on_each_member's_sign": {"agree": 3, "disagree": 0}, "on_each_pair's_order": {"agree": 2, "disagree": 0, "too_close_to_tell": 1}}, "all methods": {"on_each_member's_sign": {"agree": 3, "disagree": 0}, "on_each_pair's_order": {"agree": 2, "disagree": 0, "too_close_to_tell": 1}}, "HSE06-D3(BJ) against r²SCAN+rVV10": {"on_each_member's_sign": {"agree": 3, "disagree": 0}, "on_each_pair's_order": {"agree": 2, "disagree": 0, "too_close_to_tell": 1}, "mean_difference": 0.0433, "mean_absolute_difference_as_percent_of_the_mean_size": 7.2, "mean_absolute_difference_in_changes_between_members_as_percent_of_their_mean_size": 40.0}, "rev-vdW-DF2 against r²SCAN+rVV10": {"on_each_member's_sign": {"agree": 3, "disagree": 0}, "on_each_pair's_order": {"agree": 2, "disagree": 0, "too_close_to_tell": 1}, "mean_difference": 0.0667, "mean_absolute_difference_as_percent_of_the_mean_size": 11.1, "mean_absolute_difference_in_changes_between_members_as_percent_of_their_mean_size": 70.0}, "RPBE against r²SCAN+rVV10": {"on_each_member's_sign": {"agree": 3, "disagree": 0}, "on_each_pair's_order": {"agree": 2, "disagree": 0, "too_close_to_tell": 1}, "mean_difference": 0.507, "mean_absolute_difference_as_percent_of_the_mean_size": 84.4, "mean_absolute_difference_in_changes_between_members_as_percent_of_their_mean_size": 50.0}}}, {"quantity": "the reaction energy, in eV", "methods_and_checks": [{"for": ["Cl", "Et"], "about": "Plane-wave PAW DFT on slabs in VASP 6.6.1, with no zero-point terms. A learned potential proposed the structures, r²SCAN+rVV10 converged them, and any other method is a single point on those. This sort of step missed our check against measurements. Against 4 measured apparent activation energies, of silanes with silica's OH and of water with Al–CH₃, with zero-point terms added, r²SCAN+rVV10 was off by 0.27 eV on average (31% of their mean size), and too low in 2. On the same structures the error was 0.26 eV (30%) in HSE06-D3(BJ), 0.28 eV (33%) in rev-vdW-DF2, 0.48 eV (56%) in RPBE. Of 5 differences over 0.3 eV between those cases, r²SCAN+rVV10 had the right sign in 3, and was off by 0.45 eV (55%) on average. One reference was measured in supercritical CO₂, and one is our slope through two measured rates. No barrier of a metal precursor, or on a nitride, was checked. As a rough test of energies, one molecule's ligand exchanges in r²SCAN+rVV10 released this share of a whole cycle's measured heat, which includes the film's condensation: 72% for Al₂O₃. These checks, and any counts of repeated searches, are from calculations in our DFT code, another code. On our DFT code's structures for 81 cases, VASP's barriers and energies differed from that code's by a mean 0.016 eV in r²SCAN+rVV10 (1.4% of their mean size), by 0.009 eV or less in HSE06-D3(BJ) and RPBE (under 1%), and by 0.031 eV in rev-vdW-DF2 (3%). In the 38 quickest of 64 cases that were repeated whole, r²SCAN+rVV10's values differed by a median 0.013 eV (1%). But three of those searches ended with another path or site, and had values up to fourfold, or 1.5 eV, apart. RPBE has no dispersion term, so can put a state that dispersion binds, as it does a large adsorbed molecule, far too high. The methods' agreement is therefore also counted without it."}, {"for": ["Me"], "about": "Plane-wave PAW DFT on slabs in VASP 6.6.1, with no zero-point terms. A learned potential proposed the structures, r²SCAN+rVV10 converged them, and any other method is a single point on those. This sort of step missed our check against measurements. Against 4 measured apparent activation energies, of silanes with silica's OH and of water with Al–CH₃, with zero-point terms added, r²SCAN+rVV10 was off by 0.27 eV on average (31% of their mean size), and too low in 2. On the same structures the error was 0.26 eV (30%) in HSE06-D3(BJ), 0.28 eV (33%) in rev-vdW-DF2, 0.48 eV (56%) in RPBE. Of 5 differences over 0.3 eV between those cases, r²SCAN+rVV10 had the right sign in 3, and was off by 0.45 eV (55%) on average. One reference was measured in supercritical CO₂, and one is our slope through two measured rates. No barrier of a metal precursor, or on a nitride, was checked. As a rough test of energies, one molecule's ligand exchanges in r²SCAN+rVV10 released this share of a whole cycle's measured heat, which includes the film's condensation: 72% for Al₂O₃. These checks, and any counts of repeated searches, are from calculations in our DFT code, another code. On our DFT code's structures for 81 cases, VASP's barriers and energies differed from that code's by a mean 0.016 eV in r²SCAN+rVV10 (1.4% of their mean size), by 0.009 eV or less in HSE06-D3(BJ) and RPBE (under 1%), and by 0.031 eV in rev-vdW-DF2 (3%). In the 38 quickest of 64 cases that were repeated whole, r²SCAN+rVV10's values differed by a median 0.013 eV (1%). But three of those searches ended with another path or site, and had values up to fourfold, or 1.5 eV, apart. RPBE has no dispersion term, so can put a state that dispersion binds, as it does a large adsorbed molecule, far too high. The methods' agreement is therefore also counted without it. A value “on a cluster” is a hybrid's on the slab, corrected to the named method on a cluster that is cut from it, and so isn't independent of that hybrid's."}], "members": [{"member": "Cl", "note": "Its own record lists a doubt. Its largest rise ends at a product far above its lowest.", "r²SCAN+rVV10": 0.58, "HSE06-D3(BJ)": 0.67, "rev-vdW-DF2": 0.56, "RPBE": 0.81}, {"member": "Et", "note": "Its own record lists a doubt.", "r²SCAN+rVV10": -1.54, "HSE06-D3(BJ)": -1.41, "rev-vdW-DF2": -1.47, "RPBE": -1.47}, {"member": "Me", "note": "Its own record lists a doubt.", "r²SCAN+rVV10": -1.58, "HSE06-D3(BJ)": -1.45, "rev-vdW-DF2": -1.51, "RPBE": -1.25}], "agreement": {"margin": 0.03, "all methods but RPBE": {"on_each_member's_sign": {"agree": 3, "disagree": 0}, "on_each_pair's_order": {"agree": 3, "disagree": 0}}, "all methods": {"on_each_member's_sign": {"agree": 3, "disagree": 0}, "on_each_pair's_order": {"agree": 2, "disagree": 1}}, "HSE06-D3(BJ) against r²SCAN+rVV10": {"on_each_member's_sign": {"agree": 3, "disagree": 0}, "on_each_pair's_order": {"agree": 3, "disagree": 0}, "mean_difference": 0.117, "mean_absolute_difference_as_percent_of_the_mean_size": 9.5, "mean_absolute_difference_in_changes_between_members_as_percent_of_their_mean_size": 1.9}, "rev-vdW-DF2 against r²SCAN+rVV10": {"on_each_member's_sign": {"agree": 3, "disagree": 0}, "on_each_pair's_order": {"agree": 3, "disagree": 0}, "mean_difference": 0.04, "mean_absolute_difference_as_percent_of_the_mean_size": 4.3, "mean_absolute_difference_in_changes_between_members_as_percent_of_their_mean_size": 4.2}, "RPBE against r²SCAN+rVV10": {"on_each_member's_sign": {"agree": 3, "disagree": 0}, "on_each_pair's_order": {"agree": 2, "disagree": 1}, "mean_difference": 0.21, "mean_absolute_difference_as_percent_of_the_mean_size": 17.0, "mean_absolute_difference_in_changes_between_members_as_percent_of_their_mean_size": 12.0}}}]}